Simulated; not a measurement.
{"formula": "TlICl", "space_group": "I4/mmm", "property": "refractive index and optical absorption", "method": {"name": "r²SCAN+rVV10 by independent particles, moved to HSE06's gap, without excitons, local fields, phonons or spin–orbit coupling", "program": "dft", "known_error": "In our tests on 54 crystals with direct gaps over 1.2 eV, it missed the refractive index measured below the gap by 3% on average, while Abbe numbers were about a quarter too high, and absorption near the edge was often only half the measured."}, "notes": ["Local fields would lower the index and the absorption most for light polarised perpendicular to its layers. In our tests on four layered semiconductors, that index less the one within the layers was 0.2 to 0.6 too high, so a large birefringence may be half the real one, and a small one many times too small or of the wrong sign. If p, d or f levels of Tl and I form a band edge, spin–orbit coupling mixes them, which can brighten a weak or forbidden transition, though not one that parity forbids.", "The onsets share the error of HSE06's gap. In our tests on ten halides of Tl or Pb, HSE06 without spin–orbit coupling missed the measured gap by 0.3 eV on average, either way.", "The remaining notes are on the crystal's structure and ground state.", "The gap of a halide in r²SCAN+rVV10 is typically 25 to 35% too narrow, by our tests.", "With spin–orbit coupling a gap in r²SCAN+rVV10 is usually too narrow, so it needn't be nearer the real one than the gap without."], "caution": "Some of these results are doubtful; see the notes after them.", "structure": {"cell": {"a": 4.382, "c": 22.303}, "sites": [["Tl", "4e", 0, 0, 0.1652], ["I", "4e", 0, 0, 0.4383], ["Cl", "4e", 0, 0, 0.3014]], "relaxed_in": "r²SCAN+rVV10", "starting_structure": "a calculated one, made by putting other elements into a structure from the Materials Project or the Crystallography Open Database and relaxing it with the learned potential PET-OMat"}, "values": {"refractive_index_at_long_wavelengths": 2.27, "electronic_permittivity": 5.17, "refractive_index_at_589_nm": 2.48, "refractive_index_at_589_nm_by_polarisation": {"across c": 2.07, "along c": 3.13}, "birefringence_at_long_wavelengths": 0.762, "birefringence_at_589_nm": 1.059, "abbe_number": null, "onset_of_direct_absorption_at_1_per_μm_eV": 2.68, "onset_above_band_gap_eV": 0.23, "onset_of_direct_absorption_at_10_per_μm_eV": 2.91, "direct_absorption_at_589_nm_per_μm": 0, "efficiency_of_an_ideal_solar_cell_0.5_μm_thick_by_direct_absorption_percent": 8.5}, "ground_state": {"method": "r²SCAN+rVV10", "program": "dft", "energy_above_hull_meV_per_atom": 14, "magnetic_order": "none"}, "notes_on_the_results": {"notes": ["Every transition is moved up by 0.68 eV, which makes the least direct gap 2.59 eV, as in HSE06. The band gap in HSE06 is 2.45 eV, and without phonons nothing is absorbed between the two.", "The transition across r²SCAN+rVV10's least direct gap, at Γ, is weak: its Kane energy 2|p|²/m is 0.20 eV, as a mean over polarisations (0.30 across c and 0.00 along c). That is summed over the 2 transitions within about 0.03 eV of the lowest. The first transition at that point whose mean Kane energy is 1 eV or more lies 1.38 eV higher.", "The polarisations' onsets lie close together: their spread, from where one reaches 1 per μm to where all do, is 0.07 eV.", "Up to 10 eV, the mean ε₂, smoothed by 0.1 eV, has peaks of 11 at 4.1 eV and 8.2 at 6.6 eV.", "The mean index rises by 0.2442 from 656 to 486 nm, for an Abbe number of 6.1, which doesn't count, since the crystal absorbs at or near those wavelengths.", "Sunlight (AM1.5G) offers 6.9 mA/cm² above the band gap of 2.45 eV, of which a film 500 nm thick on a mirror, with no reflection at its front, absorbs 4.3 by direct transitions. With only the radiative loss of a perfect absorber with that gap, a film's efficiency would be 8.5%.", "Spin–orbit coupling, which is left out, narrows the least direct gap by 0.36 eV, and may move the onsets by as much. A solar cell's efficiency could be far from this one."]}, "run_times": {"this_property": ["HSE06 single point with band energies (6 atoms, 49 k-points, bands at 4 k-points): 13 s on 16 vCPUs (AMD EPYC).", "r²SCAN+rVV10 single point with independent-particle optics (6 atoms, 100 k-points, 50-point k-mesh for the optics, 74 bands, k·p interpolation between the k-points): 37 s on 4 vCPUs (AMD EPYC).", "r²SCAN+rVV10 single point with independent-particle optics (6 atoms, 100 k-points, 1 k-point for the optics, 13 empty bands): 19 s on 4 vCPUs (AMD EPYC).", "Together these used 7.2 vCPU-minutes."]}}